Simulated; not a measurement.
{"property": "core-level binding energies and their shifts (XPS)", "surface": "Si₀.₅Ge₀.₅(100)-(2×1), with one H on each dimer atom", "species": "What this step leaves on the surface.", "step": "Ligand exchange on a hydrogen-ended face, on Si₀.₅Ge₀.₅(100)-(2×1), with one H on each dimer atom: Sn(NMe₂)₄ binds at Si–H and loses NMe₂ as HNMe₂", "equation": "Si–H* + Sn(NMe₂)₄ → Si–Sn(NMe₂)₃* + HNMe₂", "notation": "A star marks what is bound to the surface. NMe₂ is dimethylamido.", "molecules": ["Sn(NMe₂)₄, tetrakis(dimethylamido)tin (TDMASn)", "HNMe₂, dimethylamine"], "structure_from": "r²SCAN+rVV10 in our DFT code relaxed it, after a search with a learned potential. In that functional the step's energy is -1.16 eV, where a negative one is downhill. That doesn't show that the step occurs, and the product may have lower forms.", "series": ["Core levels after a step on several surfaces: Sn(NMe₂)₄ binds at X–H and loses NMe₂ as HNMe₂, changing the surface", "Core levels after a step on Si₀.₅Ge₀.₅(100)-(2×1), with one H on each dimer atom: M(NMe₂)₄ binds at Si–H and loses NMe₂ as HNMe₂, changing the central atom M"], "slab": "The slab was cut from the bulk crystal, with 7 atomic layers and an H-capped back. The lowest 2 layers and their H are held. Here its cell has 28 Si, 28 Ge, 41 H, Sn, 6 C and 3 N in all, on 1.22 nm², which makes 0.82 of the added species per nm². The alloy is one random arrangement, with each layer half Ge and every dimer Si–Ge, whereas Ge gathers at a real face.", "definition": "A binding energy is the energy that takes one electron out of that atom's core shell, with the other electrons relaxed and the nuclei held, as in the main line of an X-ray photoelectron spectrum (XPS). It counts from the clean face's vacuum level, with the substrate's own lines held where they are on the clean face, as spectra are aligned in practice. A measured spectrum counts from the sample's Fermi level, and so lies several eV lower, so it's the distances between the lines here, the substrate's included, that compare with one. A shift is this line less the other, so that a positive one is a higher binding energy. Its initial-state part is the change in the depth of the shell's Kohn–Sham level without a hole, and its final-state part is the rest, which is negative where the hole is better screened. Satellites, multiplets and vibrations are left out.", "method": "Plane-wave PAW DFT in VASP 6.6.1, in r²SCAN, HSE06 and PBEsol, all on that one structure, with a cutoff of 450 eV, real-space projectors, Gaussian smearing of 0.05 eV, a shifted 2×2 mesh, and the Coulomb kernel cut off across the vacuum. The PAW files are Si_GW, Ge_d, H, Sn_d, C and N_GW. Each energy is the difference of two self-consistent total energies, with and without the hole (ΔSCF). The hole is spherical and has no spin, and the rest of the core is frozen. The runs have no spin. The electron leaves the slab. Our own classical correction turns the thin slab, with a hole in every cell, into a thick solid with one hole. It treats the hole as a charge in a layered dielectric (after Komsa and Pasquarello, Phys. Rev. Lett. 110, 095505, 2013), whose permittivity is the slab's own answer to a field in r²SCAN. With a hole the bands' fillings are held, with few or no empty bands, so VASP's warnings of too few bands and of their order are expected. The energy is minimised until a step gains under 3 meV, or for at most 16 steps (twice, if those still gain over 30), in PBEsol from the ground state's orbitals, and then in each other functional from the last one's. That aims at the state which grows out of the ground state, though where the hole pulls an empty level down, electrons can drift into it. Ge's 3d shell is in the valence, so a hole in its 3p shell stands in for one in 3d. HSE06 took one point of that mesh, plus r²SCAN's change from there to the whole mesh. Charges are Bader's, from critic2, and count the hole's own. They're only a rough guide to a shift, since a hole makes its atom's basin swell, and the border between two atoms of one element moves easily. So a species' gain of Bader electrons overstates what the hole draws from the slab, most of all where its atom is bonded to the surface. A bond here is a distance within about 0.4 Å of the sum of two covalent radii.", "scale": "The calculation gives only differences, so each functional is made to match one measured line of each element, which no shift depends on: Sn 3d5/2 at 484.9 eV from the Fermi level in white tin (as given by the X-Ray Data Booklet), with HSE06 made to match r²SCAN on SnMe4 gas instead; N 1s at 405.52 eV in NH3 gas (as given by Jana and Herbert, 2023); C 1s at 290.84 eV in CH4 gas (as given by Wang and Chong, 2025); Si 2p3/2 at 107.1 eV in SiH4 gas (our estimate from the 107.3 eV that Ozaki et al., 2016 give for Si 2p, which we take for the doublet's centre); Ge 3d5/2 at 36.85 eV in GeH4 gas (our estimate from the unresolved doublet's 36.9 eV in Perry and Jolly, 1973, on a later calibration). ", "known_errors": "Our lab check was on bare and ended faces of Si, Ge, diamond and SiC, small organic molecules on Si and Ge, and bare III–V faces. r²SCAN missed 31 measured shifts between two lines of one element in one sample by 0.12 eV on average, or 25% of their mean size (HSE06 by 0.12 eV and PBEsol by 0.14 eV), and by 0.6 at most, and had the right sign in 24 of the 25 of 0.2 eV or more. It missed 6 distances between lines of unlike elements by 0.17 eV on average, or 0.06% (HSE06 by 0.16 eV and PBEsol by 0.24 eV), and by 0.3 at most. In a change of those from one species or surface to another it missed by 0.23 eV, or 25% of the changes' mean size. That met our own marks. It had no case like this one, with such a species on this sort of substrate, so these values' errors may be larger. The scale of Sn is set in a metallic crystal, and carries over to other materials less well. On such scales r²SCAN's binding energies of gases were off from measurements by -0.1 to +0.1 eV for Sn, -1.2 to -0.3 eV for Ti, -1.1 to -0.3 eV for Cr, +0.3 to +0.4 eV for Fe and +0.2 to +0.9 eV for Co (at most 0.3%), and no other element was tested. A distance between such a line and another element's has that error too, and shifts between like compounds should be surer. On the molecules by which we chose the PAW files, r²SCAN's shifts differed on average from those of all-electron PySCF, whose whole core relaxes, by 0.03 eV for Sn (1%; 5 molecules; 0.17 eV in the final-state part alone), 0.04 eV for N (1%; 8 molecules; 0.02 eV in the final-state part alone), 0.05 eV for C (1%; 10 molecules; 0.03 eV in the final-state part alone), 0.18 eV for Si (7%; 6 molecules; 0.11 eV in the final-state part alone) and 0.04 eV for Ge (1%; 5 molecules; 0.10 eV in the final-state part alone). In tests on a few insulators and semiconductors, a line moved by 0.03 eV on average and 0.16 at most with the holes twice as far apart, at the same coverage (21 holes, in PBEsol); by 0.03 eV on average and 0.10 at most with a thicker slab (9 holes, in PBEsol); by 0.01 eV on average and 0.08 at most with a finer k-mesh (15 holes, in PBEsol); by 0.03 eV on average and 0.13 at most with a cutoff of 600 eV and exact projectors (9 holes, in r²SCAN). Between our thin slabs of one compound, the distance of the substrate's own lines from each other varies by up to about 0.4 eV (0.7 in SrTiO₃). No shift of a surface species from a free molecule was checked against measurements, and such a one also has the error of the face's vacuum level. The lines are for this coverage, and include the field of the species in the other cells. In three PBEsol tests outside metals, a quarter of the coverage moved a line by 0.14 to 0.37 eV, or 14 to 27% of the species' change to the vacuum level. A line also depends on its structure: bonds 0.02 Å shorter moved one molecule's Hf 4f by 0.22 eV.", "substrate": {"about": "Its own lines are of a hole on one atom near the clean slab's middle, which is only 4 Å under its outermost atoms, moved by their initial-state shifts to the mean of that element's atoms there.", "binding_energy_eV": {"Si 2p3/2": {"r²SCAN": 103.95, "HSE06": 104.0, "PBEsol": 104.08}, "Ge 3d5/2": {"r²SCAN": 33.63, "HSE06": 33.68, "PBEsol": 33.69}}, "standard_deviation_of_those_atoms'_levels_in_r²SCAN_eV": {"Si": 0.18, "Ge": 0.12}, "electronic_permittivity_in_the_slab's_middle_in_r²SCAN": 12.4, "change_of_the_vacuum_level_from_the_clean_face's_in_r²SCAN_eV": -0.05}, "lines": [{"line": "Sn 3d5/2", "atom": "Sn1", "which_is": "Sn in C6H18N3Sn, bonded to 3 N, and to Si of the surface", "atoms_like_it_with_itself": 1, "bond_lengths_ang": {"N": [2.03, 2.05, 2.05], "surface Si": [2.59]}, "height_over_the_clean_face's_outermost_heavy_atom_ang": 2.4, "binding_energy_eV": {"r²SCAN": 490.16, "HSE06": 490.21, "PBEsol": 490.01}, "shifts": [{"from": "free Sn(NMe2)4's Sn bonded to 4 N", "eV": {"r²SCAN": -1.32, "HSE06": -1.38, "PBEsol": -1.32}, "initial-state_part_in_r²SCAN_eV": 0.29, "final-state_part_in_r²SCAN_eV": -1.61}], "in_r²SCAN": {"bader_charge_without_and_with_the_hole_e": [1.61, 1.61], "species'_gain_of_bader_electrons_with_the_hole": 0.55, "correction_for_the_hole's_images_already_included_eV": 2.91}}, {"line": "N 1s", "atom": "N2", "which_is": "N in C6H18N3Sn, bonded to 2 C and Sn", "atoms_like_it_with_itself": 3, "bond_lengths_ang": {"C": [1.44, 1.45], "Sn": [2.05]}, "height_over_the_clean_face's_outermost_heavy_atom_ang": 3.0, "binding_energy_eV": {"r²SCAN": 402.02, "HSE06": 402.05, "PBEsol": 402.18}, "shifts": [{"from": "free Sn(NMe2)4's N bonded to 2 C and Sn", "eV": {"r²SCAN": -1.36, "HSE06": -1.4, "PBEsol": -1.36}, "initial-state_part_in_r²SCAN_eV": 0.06, "final-state_part_in_r²SCAN_eV": -1.42}], "in_r²SCAN": {"bader_charge_without_and_with_the_hole_e": [-1.27, -1.19], "species'_gain_of_bader_electrons_with_the_hole": 0.3, "correction_for_the_hole's_images_already_included_eV": 2.99}}, {"line": "C 1s", "atom": "C3", "which_is": "C in C6H18N3Sn, bonded to 3 H and N", "atoms_like_it_with_itself": 6, "bond_lengths_ang": {"H": [1.09, 1.1, 1.1], "N": [1.45]}, "height_over_the_clean_face's_outermost_heavy_atom_ang": 4.4, "binding_energy_eV": {"r²SCAN": 289.83, "HSE06": 289.81, "PBEsol": 289.81}, "shifts": [{"from": "free Sn(NMe2)4's C bonded to 3 H and N", "eV": {"r²SCAN": -1.13, "HSE06": -1.17, "PBEsol": -1.14}, "initial-state_part_in_r²SCAN_eV": 0.03, "final-state_part_in_r²SCAN_eV": -1.16}], "in_r²SCAN": {"bader_charge_without_and_with_the_hole_e": [0.37, -0.75], "species'_gain_of_bader_electrons_with_the_hole": 0.25, "range_of_the_like_atoms'_initial-state_shifts_from_this_one_eV": [-0.01, 0.14], "correction_for_the_hole's_images_already_included_eV": 3.23}}, {"line": "Si 2p3/2", "atom": "Si4", "which_is": "surface Si bonded to 2 Si and Ge, and to Sn of the species", "atoms_like_it_with_itself": 1, "bond_lengths_ang": {"Si": [2.36, 2.36], "Ge": [2.47], "species Sn": [2.59]}, "height_over_the_clean_face's_outermost_heavy_atom_ang": -0.1, "binding_energy_eV": {"r²SCAN": 104.01, "HSE06": 104.1, "PBEsol": 104.14}, "shifts": [{"from": "the substrate's own line", "eV": {"r²SCAN": 0.05, "HSE06": 0.1, "PBEsol": 0.06}, "initial-state_part_in_r²SCAN_eV": 0.02, "final-state_part_in_r²SCAN_eV": 0.03}], "in_r²SCAN": {"bader_charge_without_and_with_the_hole_e": [-0.04, -1.08], "correction_for_the_hole's_images_already_included_eV": 2.61}}], "agreement_of_the_functionals": {"shifts_whose_sign_they_agree_on": 3, "shifts_whose_sign_they_disagree_on": 0, "other_shifts_within_0.1_eV_of_zero_in_one_or_more": 1, "their_mean_span": "0.05 eV, or 5% of the shifts' mean size"}, "clean_face's_top_atoms'_binding_energies_in_r²SCAN_eV": ["Si bonded to H and 3 Ge, 0.0 Å deep: 104.17", "Si bonded to H, Si and 2 Ge, 0.1 Å deep: 104.14", "Si bonded to H, 2 Si and Ge, 0.1 Å deep: 104.13", "Si bonded to Si and 3 Ge, 1.3 Å deep: 103.95"], "structure": {"about": "In Å, with z along the outward normal. The atoms with lines are numbered, and the rest of the species and the slab's nearest atoms follow.", "cell_ang": [[11.067, 0.0, 0.0], [0.0, 11.067, 0.0], [0.0, 0.0, 25.0]], "atoms": ["Sn1 0.00 0.00 0.00", "N2 -1.88 -0.60 0.56", "C3 -2.19 -0.61 1.98", "Si4 0.43 -0.46 -2.51", "C 0.54 2.17 2.01", "N 0.57 1.88 0.59", "C 0.18 3.02 -0.20", "H -0.44 2.54 2.35", "H 1.28 2.94 2.25", "H 0.79 1.28 2.59", "H 0.15 2.78 -1.26", "H 0.91 3.84 -0.07", "H -0.81 3.43 0.07", "C -3.02 -0.20 -0.23", "H -2.96 -1.36 2.19", "H -1.30 -0.86 2.56", "H -2.58 0.36 2.34", "H -3.84 -0.93 -0.13", "H -2.76 -0.15 -1.30", "H -3.43 0.79 0.05", "C 2.49 -0.79 1.52", "N 1.09 -1.10 1.32", "C 0.80 -2.50 1.49", "H 2.68 0.27 1.32", "H 3.16 -1.38 0.88", "H 2.78 -0.99 2.56", "H -0.25 -2.71 1.27", "H 0.99 -2.81 2.53", "H 1.41 -3.15 0.84", "H 2.61 -2.53 -1.05", "Si -1.36 -1.45 -3.68", "Si 1.40 1.31 -3.76", "H -5.82 -11.01 -1.09", "H -0.27 -5.36 -1.06", "H -2.97 -8.06 -0.98", "H -2.74 -2.93 -1.02", "Ge 2.20 -2.18 -2.49", "H 2.80 2.50 -0.99", "Ge -4.31 -9.61 -3.65", "Ge -1.50 -6.81 -3.73", "Ge 3.20 2.19 -2.44", "Ge -2.34 -3.27 -2.46", "Ge -3.37 -7.72 -2.43", "Si 2.70 0.01 -5.23", "Ge -0.09 -2.73 -5.23", "Si -6.15 -10.60 -2.48", "Si -0.61 -4.99 -2.46"]}, "run_times": ["the ground state of a slab in VASP, in PBEsol and then r²SCAN, with its answer to a field (107 atoms): 1,004 s on 16 vCPUs (AMD EPYC).", "the ground state of a slab in VASP, in PBEsol and then r²SCAN and then HSE06 (107 atoms): 1,830 s on 16 vCPUs (Intel Xeon).", "a core hole of a slab in VASP, in PBEsol and then r²SCAN, 4 runs (107 atoms): 432 to 566 s each on 16 vCPUs (AMD EPYC, Intel Xeon).", "a core hole of a slab in VASP, in PBEsol and then r²SCAN and then HSE06, 4 runs (107 atoms): 931 to 1,600 s each on 16 vCPUs (AMD EPYC, Intel Xeon)."]}